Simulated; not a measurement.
{"formula": "CdTe", "space_group": "F-43m", "property": "a dopant's or impurity's charge states, levels and formation energy", "of": {"defect": "interstitial H"}, "series": ["Guests between the atoms in CdTe (F-43m)", "H between the atoms in different crystals"], "results": {"r²SCAN+rVV10": {"method": {"name": "r²SCAN+rVV10 supercell at one k-point, searched from several starting structures in PBEsol, corrected for its size, and set against HSE06's band edges, with the energies of the states that are stable or nearly so from a larger supercell of 128 atoms at four k-points", "program": "VASP 6.6.1 for the supercells and the alignment of the band edges, and our DFT code for the host's permittivities, gap in HSE06 and competing phases, with our own scripts for the search, the relaxations and the size correction", "known_error": "As it's run here, 10 levels of interstitial hydrogen were 0.07 eV from measured ones on average, or 25% of their mean depth, and mostly too deep. The tests of the method as it's run here weren't blind: the calculation, and our rules for which values count, were refined after results on those cases had been seen, though nothing was fitted to them. With earlier builds and no larger supercell, a blind test passed our mark on hydrogen in eight semiconductors, whose depths were 0.07 eV from measured ones on average (17% of the mean depth). Formation energies were checked only for 8 interstitial 3d metals in Si, and were 0.43 eV (16%) from measured ones on average, and mostly too low.", "formation_energies": "They are VASP's, all lowered by 0.02 eV, which is our DFT code's difference from it on single points at a charge of +1, each with its own elements. That is because VASP's PAW files here are lighter."}, "values": {"host_band_gap_in_HSE06_eV": 1.57, "stable_charges": [1, -1], "transition_levels": [{"charges": "+1/-1", "above_valence_band_eV": 1.18, "below_conduction_band_eV": 0.39}], "formation_energy_with_fermi_level_at_valence_band_top_eV": {"+1": 1.02, "-1": 3.38}, "formation_energy_with_fermi_level_in_mid_gap_eV": 1.81, "growth_for_these_energies": {"favours_the_defect": "most", "chemical_potentials_from_elements_at_0_K_eV": {"H": -0.71}, "in_equilibrium_with": ["H₂ gas at 1000 K and 1 bar"]}}, "bader_charges": {"method": "Bader's partition of r²SCAN+rVV10's density in our DFT code, on VASP's structures and spins, in units of e. They are usually much smaller than formal charges.", "by_the_cell's_charge": {"+1": {"guest": -0.23, "nearest_neighbours": [{"element": "Te", "count": 1, "mean_charge": -0.06, "in_the_perfect_crystal": -0.61}]}, "−1": {"guest": -0.45, "nearest_neighbours": [{"element": "Cd", "count": 2, "mean_charge": 0.68, "in_the_perfect_crystal": 0.61}]}}}, "second_code": {"method": "Our DFT code repeated the stable states in r²SCAN+rVV10 as single points on VASP's structures and spins, with its own PAW files and its own energies of the elements. It then searched each for a lower electronic state, with the spin free and the atoms held. The structures, the band edges, any change in a larger supercell and any hydrogen-like estimate are taken from the first calculation, so those aren't checked.", "levels_above_valence_band": {"(+1/−1)": {"VASP_eV": 1.18, "dft_eV": 1.19, "difference_as_percent_of_the_gap": 0.6}}, "formation_energy_from_the_elements_in_mid_gap": {"VASP_eV": 1.11, "dft_eV": 1.1, "difference_as_percent": -1.7}, "search_by_charge": {"+1": "It found no state more than 0.05 eV lower.", "−1": "It found no state more than 0.05 eV lower."}}, "g0w0": {"method": "Our DFT code ran G₀W₀ from r²SCAN, without spin–orbit coupling, on the host's own cell, with a k-mesh of 4×4×4, and on the defect's closed shells, with the supercell's 54 sites and one k-point. A closed shell's quasiparticle gives the level with the atoms held, and our own code corrects that for the cell's size, taking its charge as a point. VASP's energy of the relaxation that follows is added where an electron leaves, and subtracted where one arrives. A level that takes several electrons at once is the mean of its steps. These levels weren't converged in the cell's size or checked against measurements, and a d or f level can depend strongly on the functional from which G₀W₀ starts.", "host's_gap_eV": 1.75, "levels": {"(+1/−1)": {"r²SCAN+rVV10's_level_as_percent_of_HSE06's_gap": 75, "G₀W₀'s_level_above_its_valence_band_eV": 1.32, "as_percent_of_its_gap": 75, "steps": [{"from_charge": 1, "to_charge": 0, "G₀W₀'s_level_with_the_atoms_held_eV": 2.45, "r²SCAN+rVV10's_relaxation_energy_eV": 0.51}, {"from_charge": -1, "to_charge": 0, "G₀W₀'s_level_with_the_atoms_held_eV": 0.35, "r²SCAN+rVV10's_relaxation_energy_eV": 0.36, "change_in_a_larger_supercell_eV": -0.01}]}}}}, "HSE06": {"method": {"name": "HSE06 supercell at one k-point, with the atoms relaxed from where r²SCAN+rVV10 left them after a search in PBEsol, and corrected for its size, with r²SCAN+rVV10's changes of energy in a larger supercell of 128 atoms at four k-points", "program": "Our DFT code, after the semilocal runs in VASP 6.6.1, with our own scripts for the search, the relaxations and the size correction", "known_error": "As it's run here, 10 levels of interstitial hydrogen were 0.06 eV from measured ones on average, or 23% of their mean depth. The tests of the method as it's run here weren't blind: the calculation, and our rules for which values count, were refined after results on those cases had been seen, though nothing was fitted to them. With an earlier build of VASP, no larger supercell and the atoms held, a blind test passed our mark on hydrogen in eight semiconductors, whose depths were 0.09 eV from measured ones on average (20% of the mean depth)."}, "values": {"host_band_gap_eV": 1.57, "stable_charges": [1, -1], "transition_levels": [{"charges": "+1/-1", "above_valence_band_eV": 1.29, "below_conduction_band_eV": 0.28}]}, "second_code": {"method": "For a random sample, VASP repeated this study in HSE06 with its own PAW files, from the same structures of r²SCAN's, which it relaxed. It shares the host's gap, the step from the supercell's k-point to the valence-band top, the permittivity and r²SCAN's changes in a larger supercell. It tried only the spins that r²SCAN had, and made no search for a lower state.", "levels_above_valence_band": {"(+1/−1)": {"dft_eV": 1.29, "VASP_eV": 1.31, "difference_as_percent_of_the_gap": 1.0}}, "formation_energy_from_the_elements_in_mid_gap": {"dft_eV": 1.11, "VASP_eV": 1.1, "difference_as_percent": -1.1}}}, "DD-RSH-CAM": {"method": {"name": "DD-RSH-CAM supercell at one k-point, with the atoms relaxed from where r²SCAN+rVV10 left them after a search in PBEsol, and corrected for its size, with r²SCAN+rVV10's changes of energy in a larger supercell of 128 atoms at four k-points", "program": "Our DFT code, after the semilocal runs in VASP 6.6.1, with our own scripts for the search, the relaxations and the size correction", "known_error": "As it's run here, 10 levels of interstitial hydrogen were 0.18 eV from measured ones on average, or 67% of their mean depth, and mostly too deep. We count that as a miss. The tests of the method as it's run here weren't blind: the calculation, and our rules for which values count, were refined after results on those cases had been seen, though nothing was fitted to them. With an earlier build of VASP, no larger supercell and the atoms held, a blind test passed our mark on hydrogen in eight semiconductors, whose depths were 0.13 eV from measured ones on average (29% of the mean depth)."}, "values": {"host_band_gap_eV": 1.96, "stable_charges": [1, -1], "transition_levels": [{"charges": "+1/-1", "above_valence_band_eV": 1.45, "below_conduction_band_eV": 0.51}]}, "second_code": {"method": "For a random sample, VASP repeated this study in DD-RSH-CAM with its own PAW files, from the same structures of r²SCAN's, which it relaxed. It shares the host's gap, the step from the supercell's k-point to the valence-band top, the permittivity and r²SCAN's changes in a larger supercell. It tried only the spins that r²SCAN had, and made no search for a lower state.", "levels_above_valence_band": {"(+1/−1)": {"dft_eV": 1.46, "VASP_eV": 1.47, "difference_as_percent_of_the_gap": 1.0}}}}}, "agreement": "The functionals r²SCAN+rVV10, HSE06 and DD-RSH-CAM agree that this defect can turn positive (a donor level) or negative (an acceptor level), and that it is stable at a charge of +1 and −1. A level counts here however deep it is, and needn't dope the crystal. The one level that can be compared is (+1/−1): r²SCAN+rVV10, HSE06 and DD-RSH-CAM put it 75%, 82% and 74% of the way up their gaps, and differ by 8% of the gap. These results aren't independent: the hybrids start from r²SCAN+rVV10's structures and spins, or from each other's, and try no other charge, and r²SCAN+rVV10 takes HSE06's band edges.", "formation_energy_from_the_elements_in_mid_gap": {"about": "The guest comes from its element at 0 K, and any atom that it replaces returns to its own, so no compound limits their chemical potentials. The Fermi level is in the middle of HSE06's gap, and each method has its own lowest charge there. The elements have r²SCAN's structures and magnetic orders in each method, but for weak moments and moves worth under 0.05 eV, and any change that r²SCAN found in a larger supercell is added in each. Unless it's noted otherwise, the r²SCAN and rev-vdW-DF2 values are VASP's, shifted by our DFT code's difference from it on single points in r²SCAN. The HSE06 value comes from the same code and supercells as its levels, with no dispersion forces. The rev-vdW-DF2 value comes from single points in VASP on r²SCAN's structures and spins, at each charge within 0.5 eV of the lowest in r²SCAN. HSE06's and rev-vdW-DF2's formation energies haven't been checked against measurements.", "r²SCAN+rVV10": {"program": "VASP, shifted towards our DFT code", "charge": 1, "energy_eV": 1.1}, "HSE06": {"program": "our DFT code", "charge": 1, "energy_eV": 1.11, "by_charge_with_fermi_level_at_valence_band_top_eV": {"+1": 0.32, "−1": 2.91}}, "rev-vdW-DF2": {"program": "VASP, shifted towards our DFT code", "charge": 1, "energy_eV": 1.09}, "agreement": {"on_the_sign": "they agree", "spread_eV": 0.02, "spread_as_percent_of_the_mean_size": 2}}, "explaining_quantities": {"about": "These are for the first supercell, and the charges that came out stable, except those whose energy is only an estimate. Each functional relaxes from the last one's structure, and stops once it's predicted to gain under 8 meV more (16 in r²SCAN, after its first step), so distances may be a few hundredths of an Å off its own minimum, or still the last one's. One k-point can split bonds that should be equal, by as much as 6% for a soft centre in a narrow gap, and so a splitting of that size doesn't show a real distortion. A guest's move off its site may be false too. Orbitals are Kohn–Sham ones at the supercell's one k-point, which misses the band edges, and count from that functional's own valence-band top with no correction for the cell's charge, so they aren't transition levels. The nearest atoms needn't all be bonded.", "host_band_edges_on_r²SCAN+rVV10's_structure_with_the_mean_potentials_aligned": {"r²SCAN+rVV10": {"valence_band_top_eV": 0.0, "conduction_band_bottom_eV": 1.17}, "HSE06": {"valence_band_top_eV": -0.25, "conduction_band_bottom_eV": 1.32}}, "host_static_permittivity_in_r²SCAN_principal_values": [10.4, 10.4, 10.4], "r²SCAN+rVV10": {"moments_and_shares": "within VASP's atomic spheres", "by_charge": {"+1": {"nearest_atoms_Å": {"Te": [1.68, 3.61], "Cd": [2.28, 3.54]}, "largest_move_of_a_host_atom_Å": 0.74, "the_cell's_moment_μB": 0, "highest_filled_orbital": {"eV": -0.13, "percent_on_the_guest": 0}, "lowest_empty_orbital": {"eV": 2.01, "percent_on_the_guest": 3}}, "-1": {"nearest_atoms_Å": {"Cd": [1.94, 1.99, 3.0, 3.06]}, "largest_move_of_a_host_atom_Å": 0.78, "the_cell's_moment_μB": 0, "highest_filled_orbital": {"eV": 0.09, "percent_on_the_guest": 18}, "lowest_empty_orbital": {"eV": 2.16, "percent_on_the_guest": 0}}}}, "HSE06": {"moments_and_shares": "Hirshfeld's and Voronoi's, in our DFT code", "by_charge": {"+1": {"nearest_atoms_Å": {"Te": [1.67, 3.64], "Cd": [2.33, 3.53]}, "largest_move_of_a_host_atom_Å": 0.75, "the_cell's_moment_μB": 0, "highest_filled_orbital": {"eV": -0.17, "percent_on_the_guest": 0}, "lowest_empty_orbital": {"eV": 2.49, "percent_on_the_guest": 5}}, "-1": {"nearest_atoms_Å": {"Cd": [1.96, 1.96, 3.02, 3.06]}, "largest_move_of_a_host_atom_Å": 0.77, "the_cell's_moment_μB": 0, "highest_filled_orbital": {"eV": 0.07, "percent_on_the_guest": 22}, "lowest_empty_orbital": {"eV": 2.61, "percent_on_the_guest": 0}}}}, "DD-RSH-CAM": {"moments_and_shares": "Hirshfeld's and Voronoi's, in our DFT code", "by_charge": {"+1": {"nearest_atoms_Å": {"Te": [1.66, 3.64], "Cd": [2.33, 3.52]}, "largest_move_of_a_host_atom_Å": 0.75, "the_cell's_moment_μB": 0, "highest_filled_orbital": {"eV": -0.17, "percent_on_the_guest": 0}, "lowest_empty_orbital": {"eV": 2.86, "percent_on_the_guest": 7}}, "-1": {"nearest_atoms_Å": {"Cd": [1.97, 1.98, 3.01, 3.05]}, "largest_move_of_a_host_atom_Å": 0.76, "the_cell's_moment_μB": 0, "highest_filled_orbital": {"eV": 0.07, "percent_on_the_guest": 23}, "lowest_empty_orbital": {"eV": 3.0, "percent_on_the_guest": 0}}}}}, "structure": {"host": {"relaxed_in": "r²SCAN+rVV10", "relaxed_by": "our DFT code", "cell": {"a": 6.517}, "sites": [["Cd", "4a", 0, 0, 0], ["Te", "4c", 0.25, 0.25, 0.25]], "starting_structure": "a measured one from the Crystallography Open Database"}, "defect_in_r²SCAN+rVV10": {"supercell_vectors_Å": [[9.775, 0.0, -9.775], [0.0, 9.775, -9.775], [9.775, 9.775, 0.0]], "the_16_nearest_atoms_from_the_guest_by_charge_Å": {"+1": [["Te", 0.87, -1.1, -0.93], ["Cd", -1.42, 1.18, 1.34], ["Cd", 2.39, 0.82, -2.47], ["Te", 0.69, 2.41, 2.59], ["Te", -2.67, 2.39, -0.78], ["Cd", 2.37, -2.6, 1.05], ["Cd", -1.13, -2.57, -2.41], ["Te", -2.65, -0.96, 2.57], ["Te", 3.9, 2.37, -0.71], ["Te", 0.62, 2.36, -3.98], ["Cd", 2.27, 4.04, 0.88], ["Te", 3.91, -0.85, 2.57], ["Cd", -0.96, 4.03, -2.35], ["Cd", 2.26, 0.72, 4.24], ["Te", -2.66, -0.86, -3.99], ["Te", 0.62, -4.17, 2.57]], "-1": [["Cd", -1.14, 1.06, -1.16], ["Cd", 1.2, 1.05, 1.19], ["Cd", -1.66, -1.82, 1.72], ["Cd", 1.75, -1.85, -1.7], ["Te", -3.33, -0.2, 0.11], ["Te", 0.14, -0.22, -3.34], ["Te", 0.04, -3.37, 0.01], ["Te", 0.02, 3.37, 0.01], ["Te", -0.07, -0.21, 3.39], ["Te", 3.39, -0.21, -0.08], ["Te", -3.05, 2.82, -3.07], ["Te", 3.1, 2.82, 3.08], ["Cd", -1.65, 4.85, 1.69], ["Cd", -4.9, 1.51, 1.68], ["Cd", 1.7, 4.86, -1.65], ["Cd", 1.69, 1.52, -4.92]]}}}, "notes": {"on all the methods": ["Charges from +1 to −1 were calculated, in a supercell of 54 atoms whose images lie 13.8 Å apart. There, at one mean-value k-point, away from Γ, VASP relaxed 80 defect structures with PBEsol, and then, with r²SCAN+rVV10, the best at each charge that the defect held. A relaxation stops, often at its first step in the second functional, once it is predicted to gain under 4 meV more in the first or 8 meV in the second (16 after its first step), and that gain is counted. One that runs out of steps may have up to 50 meV left. The size correction (after Kumagai and Oba) uses a static permittivity of 10.4. Of the structures in PBEsol, 60 began from random places, at charges of +1, 0 and −1. An earlier best structure at each such charge was also relaxed further in PBEsol, towards a tolerance of 0.2 meV. Where PBEsol left other forms near the best there, the lowest few were relaxed in r²SCAN+rVV10 too. Last, four in PBEsol began from the best structure of a nearby charge. That stage, with its finds carried to nearby charges, lowered the first supercell's own state by 0.08 eV at +1 and 0.13 eV at 0. Since the first supercell's size can decide between close structures, two more of them, at a charge of +1, were relaxed in r²SCAN+rVV10 in a larger one too. No clearly lower state came of that.", "Only the nearest neighbours are listed, so longer bonds may be left out.", "Every value leaves out spin–orbit coupling, which in r²SCAN+rVV10 narrows the host's gap by 0.26 eV (22%).", "The host was relaxed with its symmetry kept. On a coarser k-mesh that both codes took, VASP's gap with the supercell's PAW files differs from our DFT code's in HSE06 by −0.092 eV (−5.8%), and in DD-RSH-CAM by −0.060 eV (−3.1%). The conduction-band bottom is set by our DFT code's gap, so depths below it from VASP's cells would change by as much against VASP's own.", "DD-RSH-CAM's share of exact exchange comes from the electronic permittivity in r²SCAN, and wasn't made self-consistent. Fitted to the screening in the random-phase approximation on r²SCAN's bands, its inverse range is 1.14 Å⁻¹.", "The search can still miss a lower structure. In 91 settled defects of a random sample, twelve further random starting structures at each charge that they held lowered the least energy at some Fermi level by over 0.1 eV in 11, in r²SCAN's first supercell. The median of those falls was 0.4 eV (17% of the gap), and the largest 1.9 eV. Counting unstable charges too, 27 of 424 states fell by over 0.1 eV. This record's search had one more round than was tested there, and how often that still misses a structure wasn't measured.", "At a charge of +1 and 0, the search's last stage replaced its earlier state, for a gain of under 0.5 eV. That earlier state could still be the lower in a larger supercell or a hybrid.", "To scale any error here, 0.1 eV is 6.3% of this crystal's gap in HSE06. The tests and other runs of ours that the methods' notes cite mostly used earlier builds of the programs."], "on r²SCAN+rVV10": ["Aligned by the mean electrostatic potential, HSE06's valence-band top lies 0.25 eV below r²SCAN+rVV10's, and its conduction-band bottom 0.15 eV above r²SCAN+rVV10's, whose gap is 1.17 eV with the supercell's settings. Unless it is said below, a deep level stays put while those edges move, so its depth changes by that edge's shift.", "With r²SCAN+rVV10, VASP also relaxed the states that are stable or nearly so in a larger supercell, of 128 atoms whose images lie 18.4 Å apart, and corrected them likewise. That changed their energies by +0.03 eV at +1, +0.03 eV at 0, +0.06 eV at 0 with the electron trapped and +0.01 eV at −1. In that cell they and the perfect crystal were last relaxed with four k-points in place of one, which by itself changed their energies by up to 0.03 eV, except that a state with a trapped or a widely spread carrier kept one, and takes that change from a state without it. The results include those changes, while the structures are the first cell's. Any other charge takes the change of the nearest one that was repeated without a trapped carrier. Counting from the valence-band top, the first cell alone gave (+1/−1) at 1.19 eV.", "The level (+1/−1) takes more than one electron at once (negative U), and there the charge 0 lies 0.29 eV higher with its electron self-trapped (and its self-interaction taken out).", "At a charge of +1, it has 1 Te at 1.68 Å, and one Cd atom has moved 0.7 Å away from it. At a charge of −1, it has 2 Cd at 1.94 to 1.99 Å, and 2 Cd atoms have moved 0.8 Å towards it.", "These further numbers aren't settled. The distortion that traps the electron costs 0.71 eV, so that its light would peak at 0.76 eV.", "With the Fermi level at the valence-band top, the formation energy is 2.49 eV at a charge of 0. By these runs that charge is never stable.", "H₂ is taken as no richer than at 1000 K and 1 bar, and all else is at 0 K.", "The chemical potentials rest on energies at 0 K in r²SCAN+rVV10, by our DFT code, of the elements, the host and any competing phases, each relaxed within its symmetry and searched for lower magnetic states in small cells. Those phases were picked from lists of known and predicted crystals by earlier calculations and learned potentials' estimates, so one may have been missed. Unmeasured cells that seem to be only the host with a little of the guest weren't counted."], "on HSE06": ["Our DFT code then relaxed the perfect cell and four of the defect's structures in HSE06, on the same lattice but without dispersion forces. The perfect cell's atoms hardly moved. The valence-band top is the perfect cell's highest level, moved by HSE06's step from its k-point to the true top, and the gap of 1.6 eV is HSE06's by our DFT code.", "At each structure's end our DFT code searched for a lower electronic state, with the net spin free. The atoms were held in that search, so it can miss a state that is lower only once they have moved. For the states that count it found none more than 0.03 eV lower.", "With r²SCAN+rVV10, VASP also relaxed the states that are stable or nearly so in a larger supercell, of 128 atoms whose images lie 18.4 Å apart, and corrected them likewise. That changed their energies by +0.03 eV at +1, +0.06 eV at 0 and +0.01 eV at −1. In that cell they and the perfect crystal were last relaxed with four k-points in place of one, which by itself changed their energies by up to 0.03 eV, except that a state with a trapped or a widely spread carrier kept one, and takes that change from a state without it. HSE06 wasn't run in that cell, and its energies at those charges are given the same changes. Any other charge takes the change of the nearest one that was repeated without a trapped carrier. Where its own electron is spread and not trapped, that state takes the change of the one without it.", "As the Fermi level rises through the gap, the defect's charge goes from +1 to −1. (+1/−1) lies 1.29 eV above the valence-band top and 0.28 eV below the conduction-band bottom. It takes more than one electron at once (negative U), and there the charge 0 lies 0.27 eV higher by a hydrogen-like estimate.", "Counting from the valence-band top, the study from r²SCAN+rVV10's energies, in the same gap, has (+1/−1) at 1.18 eV.", "At a charge of +1, it has 1 Te at 1.67 Å, and one Cd atom has moved 0.8 Å away from it. At a charge of −1, it has 2 Cd at 1.96 Å, and 2 Cd atoms have moved 0.8 Å towards it.", "The defect's own relaxation in HSE06 gained 0.01 eV at +1, 0.01 eV at 0 and 0.01 eV at −1.", "From H₂ gas at 1000 K and 1 bar, whatever else that would form, H⁺ costs 1.03 eV with the Fermi level at the valence-band top."], "on DD-RSH-CAM": ["Our DFT code then relaxed the perfect cell and four of the defect's structures in DD-RSH-CAM, on the same lattice but without dispersion forces. The perfect cell's atoms hardly moved. The valence-band top is the perfect cell's highest level, moved by DD-RSH-CAM's step from its k-point to the true top, and the gap of 2.0 eV is DD-RSH-CAM's by our DFT code. DD-RSH-CAM's share of exact exchange falls from 100% at short range to 13% at long range, which is the inverse of the crystal's electronic permittivity, and is half way between at 0.4 Å.", "At each structure's end our DFT code searched for a lower electronic state, with the net spin free. The atoms were held in that search, so it can miss a state that is lower only once they have moved. For the states that count it found none more than 0.03 eV lower.", "With r²SCAN+rVV10, VASP also relaxed the states that are stable or nearly so in a larger supercell, of 128 atoms whose images lie 18.4 Å apart, and corrected them likewise. That changed their energies by +0.03 eV at +1, +0.06 eV at 0 and +0.01 eV at −1. In that cell they and the perfect crystal were last relaxed with four k-points in place of one, which by itself changed their energies by up to 0.03 eV, except that a state with a trapped or a widely spread carrier kept one, and takes that change from a state without it. DD-RSH-CAM wasn't run in that cell, and its energies at those charges are given the same changes. Any other charge takes the change of the nearest one that was repeated without a trapped carrier. Where its own electron is spread and not trapped, that state takes the change of the one without it.", "As the Fermi level rises through the gap, the defect's charge goes from +1 to −1. (+1/−1) lies 1.45 eV above the valence-band top and 0.51 eV below the conduction-band bottom. It takes more than one electron at once (negative U), and there the charge 0 lies 0.50 eV higher by a hydrogen-like estimate.", "Counting from the valence-band top, the study from r²SCAN+rVV10's energies, in HSE06's gap of 1.6 eV, has (+1/−1) at 1.18 eV. That puts (+1/−1) 0.39 eV below HSE06's conduction-band bottom.", "At a charge of +1, it has 1 Te at 1.66 Å, and one Cd atom has moved 0.8 Å away from it. At a charge of −1, it has 2 Cd at 1.97 Å, and 2 Cd atoms have moved 0.8 Å towards it.", "The defect's own relaxation in DD-RSH-CAM gained 0.01 eV at +1, 0.02 eV at 0 and 0.01 eV at −1.", "From H₂ gas at 1000 K and 1 bar, whatever else that would form, H⁺ costs 0.92 eV with the Fermi level at the valence-band top."]}, "run_times": ["HSE06 single point, with a search for lower states, in our DFT code (54 atoms): 575 s on 8 vCPUs (AMD EPYC).", "HSE06 relaxation, with a search for lower states, in our DFT code, 5 runs (54 to 55 atoms): 402 to 1,613 s each on 8 vCPUs (AMD EPYC).", "HSE06 band edges of the host in our DFT code (2 atoms): 9 s on 16 vCPUs (Intel Xeon).", "DD-RSH-CAM single point, with a search for lower states, in our DFT code (54 atoms): 1,339 s on 8 vCPUs (Intel Xeon).", "DD-RSH-CAM relaxation, with a search for lower states, in our DFT code, 5 runs (54 to 55 atoms): 1,286 to 5,473 s each on 8 vCPUs (AMD EPYC, Intel Xeon).", "DD-RSH-CAM band edges of the host in our DFT code (2 atoms): 11 s on 16 vCPUs (AMD EPYC).", "HSE06 single point of a reference in our DFT code (2 atoms): 5 s on 8 vCPUs (AMD EPYC).", "DD-RSH-CAM single point of a reference in our DFT code (2 atoms): 25 s on 8 vCPUs (Intel Xeon).", "r²SCAN+rVV10 single point, with a search for lower states, in our DFT code, 3 runs (54 to 55 atoms): 70 to 252 s each on 8 vCPUs (AMD EPYC, Intel Xeon).", "r²SCAN+rVV10 single point of a reference in our DFT code (2 atoms): 4 s on 8 vCPUs (AMD EPYC).", "G₀W₀ of the host in our DFT code (2 atoms): 10 s on 16 vCPUs (AMD EPYC).", "G₀W₀ of a doped supercell in our DFT code, 2 runs (55 atoms): 160 to 494 s each on 16 vCPUs (AMD EPYC)."]}